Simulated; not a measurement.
{"formula": "FrMn(SeO4)2", "space_group": "C2/m", "property": "band gap", "method": {"name": "HSE06, without phonons or spin–orbit coupling, but for the values that name the coupling", "program": "dft", "known_error": "In our tests on 44 magnetic insulators of 3d metals, HSE06 missed the measured gap, mostly an edge of absorption, by 0.7 eV on average, and was usually too wide."}, "notes": ["Whether the gap is direct is judged in the zone of the magnetic cell, which is twice as large as the crystal's primitive cell and folds its bands.", "Excitations within a partly filled d shell can absorb light far below this gap.", "That is with the moments along c, and is only an estimate, since a magnet's band edges may be other states in the two methods.", "The remaining notes are on the crystal's structure and ground state.", "Nearly all the compounds of Fr from which the hull is built are copies of like elements' compounds, so a missing competing phase is likelier than usual.", "r²SCAN+U can choose the wrong magnetic order, or give one to a crystal that really has none."], "structure": {"cell": {"a": 8.868, "b": 5.359, "c": 8.892, "beta": 93.42}, "sites": [["Fr", "2a", 0, 0, 0], ["Mn", "2c", 0, 0, 0.5], ["Se", "4i", 0.3727, 0, 0.6713], ["O", "4i", 0.2415, 0, 0.5364], ["O", "4i", 0.3188, 0, 0.842], ["O", "8j", 0.0138, 0.251, 0.3431]], "relaxed_in": "r²SCAN+U (U = 1.7 eV on Mn)", "starting_structure": "a guess, made by putting other elements into another crystal's structure, with its cell estimated from like compounds, by learned potentials and a fit to DFT's volumes"}, "values": {"band_gap_eV": 2.79, "gap_type": "direct", "least_direct_gap_eV": 2.79, "band_gap_with_spin_orbit_eV": 2.79, "sizes_of_the_largest_moments_within_atomic_spheres_μB": {"Mn": 3.39}}, "ground_state": {"method": "r²SCAN+U", "program": "dft", "energy_above_hull_meV_per_atom": 0, "band_gap_eV": 1.31, "band_gap_with_spin_orbit_eV": 1.31, "magnetic_order": "antiferromagnetic"}, "notes_on_the_results": {"notes": ["Spin–orbit coupling doesn't change the gap in r²SCAN+U on this structure, and so is taken not to change HSE06's."]}, "run_times": {"this_property": ["HSE06 single point with band energies (24 atoms, 9 k-points, bands at 5 k-points, spin-polarised): 22 s on 32 vCPUs (AMD EPYC)."]}}